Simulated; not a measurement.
{"formula": "Ni8SbAs2", "space_group": "C2/m", "property": "relaxed structure and formation energy", "method": {"name": "r²SCAN", "program": "dft", "known_error": "On compounds other than oxides and halides in our tests, it missed measured formation enthalpies by 0.06 eV per atom and volumes by 1.6% on average. Its competing phases and elements may have used any of our builds. Put on one zero, their energies agreed within 0.13 meV per atom in nine of ten, but about one magnetic run in fifty ended in another state."}, "notes": ["A learned potential took the relaxation's first steps, and DFT finished it. No distortion of lower symmetry was looked for, except any that an order of spins or orbitals brings, so the crystal may be unstable against one.", "The values with spin–orbit coupling rest on a further run, with no atom moved. All the others leave it out.", "The hull is built from a list of measured and predicted phases of these elements, in the same method. Most of those were relaxed by a learned potential and then loosely by DFT, which in a few left the potential's cell as it was.", "In our tests the cohesive energies of 22 transition metals missed by 0.4 eV per atom on average, and a compound carries its elements' errors in proportion.", "The states at the Fermi level are averaged over about 0.1 eV.", "A label such as Ni1 counts that element's sites, in the structure's order.", "Our list of phases has no other structure of this formula, so none was compared."], "structure": {"cell": {"a": 6.379, "b": 12, "c": 4.452, "beta": 128.21}, "sites": [["Ni", "4g", 0, 0.1173, 0], ["Ni", "4i", 0.4098, 0, 0.1648], ["Ni", "8j", 0.2391, 0.3161, 0.2492], ["Sb", "2c", 0, 0, 0.5], ["As", "4h", 0, 0.3395, 0.5]], "relaxed_in": "r²SCAN", "before_relaxation": {"source": "a calculated one from the Alexandria database", "space_group": "C2/m", "cell": {"a": 6.441, "b": 12.148, "c": 4.483, "beta": 127.95}, "sites": [["Ni", "4g", 0, 0.1183, 0], ["Ni", "4i", 0.4065, 0, 0.1624], ["Ni", "8j", 0.2394, 0.3159, 0.2493], ["Sb", "2c", 0, 0, 0.5], ["As", "4h", 0, 0.3398, 0.5]]}}, "values": {"formation_energy_eV_per_atom": -0.163, "energy_above_hull_meV_per_atom": 22, "cohesive_energy_eV_per_atom": 4.3, "band_gap_eV": 0.0, "states_at_fermi_level_per_eV_per_atom": 0.44, "unenhanced_sommerfeld_coefficient_mJ_per_K2_per_mol_of_atoms": 1.05, "density_g_per_cm3": 9.19, "volume_Å3_per_atom": 12.17, "magnetic_order": "none", "formation_energy_with_spin_orbit_eV_per_atom": -0.162, "band_gap_with_spin_orbit_eV": 0.0, "states_at_fermi_level_with_spin_orbit_per_eV_per_atom": 0.45, "dimensions_of_bonding": 3, "is_polar": false, "nearest_neighbours_Å": {"Ni–As": 2.28, "Ni–Sb": 2.45}, "neighbours": {"Ni1": "2 As at 2.57 Å, 9 Ni at 2.63 to 2.82 Å and 2 Sb at 2.63 Å", "Ni2": "2 As at 2.28 Å, 8 Ni at 2.36 to 2.91 Å and 2 Sb at 2.45 and 3.07 Å", "Ni3": "3 As (1 at 2.28, 1 at 2.40 and 1 at 2.69 Å), 9 Ni at 2.42 to 2.91 Å and 1 Sb at 2.57 Å", "Sb": "12 Ni (10 at 2.45 to 2.63 and 2 at 3.07 Å) [distorted icosahedron]", "As": "10 Ni at 2.28 to 2.69 Å"}, "lowest_mixture_of_other_formulas": [{"formula": "Ni12As5", "space_group": "I4/m", "share_of_atoms": 0.618, "formation_energy_eV_per_atom": -0.224, "structure_is_by_analogy": true}, {"formula": "Ni", "share_of_atoms": 0.2}, {"formula": "NiSb", "space_group": "P6_3/mmc", "share_of_atoms": 0.182, "formation_energy_eV_per_atom": -0.255, "structure_is_from": "the Materials Project"}], "energy_above_that_mixture_meV_per_atom": 22}, "notes_on_the_results": {"notes": ["Through its 2 As, Ni1 shares corners with 18 Ni (Ni–As–Ni 60 to 157°). Through its 2 As, Ni2 shares an edge with 1 Ni, and corners with 16 Ni (Ni–As–Ni 64 to 145°). Through its 3 As, Ni3 shares edges with 3 Ni, and corners with 21 Ni (Ni–As–Ni 60 to 168°). That count leaves out Sb.", "The formation energy is relative to ferromagnetic fcc Ni, rhombohedral Sb and black As (not its usual form).", "The relaxed crystal is itself among the listed phases, one from Alexandria.", "No lower state came from starting with parallel spins."]}, "run_times": {"relaxation_and_ground_state": ["The learned potential PET-OMat, first guess at the structure, which DFT may not use (11 atoms): 9 s on 4 vCPUs (AMD EPYC).", "r²SCAN single point, 2 runs (11 atoms): 14 s (60 k-points, spin-polarised) and 18 s (240 k-points, light settings) on 4 vCPUs (AMD EPYC).", "r²SCAN single point, 3 runs (11 atoms): from 10 s (240 k-points, spin-polarised, light settings) to 15 s (660 k-points) on 16 vCPUs (AMD EPYC), summing to 38 s.", "r²SCAN relaxation (11 atoms, 270 k-points, 6 steps): 15 s on 16 vCPUs (AMD EPYC).", "r²SCAN single point with band energies (11 atoms, 336 k-points, bands at 495 k-points): 20 s on 16 vCPUs (AMD EPYC).", "r²SCAN single point with density of states (11 atoms, 144 k-points, 1,152-point k-mesh for the density of states): 14 s on 16 vCPUs (AMD EPYC).", "r²SCAN+SOC single point with density of states (11 atoms, 144 k-points, 1,152-point k-mesh for the density of states): 60 s on 16 vCPUs (AMD EPYC).", "Together these used 42 vCPU-minutes."]}}